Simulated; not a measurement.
{"formula": "HgCdNiF6", "space_group": "P-31c", "property": "orbital make-up of the electronic states", "method": {"name": "r²SCAN+U (U = 2.4 eV on Ni), with Löwdin's projections of the states", "program": "our DFT code", "known_error": "In our tests on eleven compounds of Cr to Ni, VASP's U, which acts on other orbitals than our DFT code's, gave the d states 1 to 9 points more of the valence edge, in one made the lowest empty state another band's, and moved the d states' centre up by up to 0.4 eV and the anion's p down by up to 0.6 in the five where those were compared, while another choice of orbitals often changes a share by 10 to 60% of itself."}, "notes": ["Our DFT code projects the states on free atoms' orbitals, made orthogonal by Löwdin's method, and our own script averages over energy, so counts and shares are approximate.", "A shell's centre is the mean energy of the middle 80% of its filled states, over all its element's atoms, and its marks are the means around their 10% and 90% points. Its count includes its share of the bonds, so a formally empty shell has one too.", "What a shell has below the lowest energy that is counted, as in the 2s bands of N, O and F, is left out, so its count can be short.", "In our tests against measurement (in arXiv:1505.05245 and arXiv:2007.11150), r²SCAN put the d states of Zn and Cd 1.6 to 3.2 eV too high.", "Energies are from the valence-band top, and states are counted down to −12 eV, or −17 for Hg 5d and Cd 4d. A shell may have gaps between its marks, so its centre is a mean and needn't be a level. Weight in a distant band can pull a mark far out, and the centre too.", "The U lowers the filled states of the shell that it acts on and raises the empty ones, so these figures depend on its size.", "The shares of the highest filled and the lowest empty state are means over any states that are degenerate with them. Those within 0.3 eV can differ, since a flatter band nearby can outweigh that state.", "These states are calculated without spin–orbit coupling, which would split Hg 5d.", "The remaining notes are on the crystal's structure and ground state.", "In our tests on five chlorides and bromides, the gap in r²SCAN with a U was up to 1.5 eV too narrow. We have tested no fluoride, whose gap may be several eV too narrow.", "r²SCAN+U can choose the wrong magnetic order, or give one to a crystal that really has none."], "caution": "Some of these results are doubtful; see the notes after them.", "structure": {"cell": {"a": 5.606, "c": 9.117}, "sites": [["Hg", "2c", "1/3", "2/3", 0.25], ["Cd", "2b", 0, 0, 0], ["Ni", "2d", "2/3", "1/3", 0.25], ["F", "12i", 0.0404, 0.3597, 0.6294]], "relaxed_in": "r²SCAN+U (U = 2.4 eV on Ni)", "starting_structure": "a calculated one from the Alexandria database"}, "values": {"filled_shells": {"Hg 5d": {"electrons_per_atom": 9.9, "centre_eV": -3.85, "lower_mark_eV": -5.2, "upper_mark_eV": -1.1}, "Cd 4d": {"electrons_per_atom": 10.0, "centre_eV": -5.49, "lower_mark_eV": -6.2, "upper_mark_eV": -3.1}, "Ni 3d": {"electrons_per_atom": 8.1, "centre_eV": -1.44, "lower_mark_eV": -4.4, "upper_mark_eV": -0.1}, "F 2p": {"electrons_per_atom": 5.7, "centre_eV": -2.68, "lower_mark_eV": -5.0, "upper_mark_eV": -0.8}}, "shares_within_0.3_eV_of_the_valence_band_top_percent": {"Ni 3d": 57, "F 2p": 36, "Hg 5d": 4, "Cd 4d": 1, "the rest": 1}, "shares_within_0.3_eV_of_the_conduction_band_bottom_percent": {"F 2p": 10, "the rest": 89}, "shares_of_the_highest_filled_state_percent": {"Ni 3d": 48, "F 2p": 43, "Hg 5d": 6, "Cd 4d": 3, "the rest": 1}, "shares_of_the_lowest_empty_state_percent": {"F 2p": 8, "the rest": 92}}, "ground_state": {"method": "r²SCAN+U", "program": "our DFT code", "energy_above_hull_meV_per_atom": 54, "magnetic_order": "antiferromagnetic"}, "notes_on_the_results": {"notes": ["The rest of the states lies in shells that aren't named, such as most elements' outer s, or in no orbital, as between the atoms. At the conduction-band bottom it is so large that the named shells are a poor description. Most metals' empty p shells aren't projected on, so their neighbours' counts and shares take in part of that weight."]}, "run_times": {"this_property": ["Our DFT code, r²SCAN+U single point with density of states (18 atoms, 75 k-points, 864-point k-mesh for the density of states, spin-polarised): 83 s on 16 vCPUs (Intel Xeon)."]}}